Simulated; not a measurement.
{"formula": "Ba2HfSe2S2", "space_group": "I4/mmm", "property": "point defect", "of": {"defect": "N on Se's site"}, "method": {"name": "r²SCAN+rVV10 supercell at one k-point, searched from several starting structures in PBEsol, corrected for its size, and set against HSE06's band edges", "program": "VASP 6.6.1, with our DFT code for the band edges and the permittivity, and pydefect 0.10.1 for the correction", "known_error": "Twenty-four acceptors' levels were 0.26 eV from measured ones on average, and mostly too deep, and localised holes were up to 0.8 eV too deep; formation energies were 0.5 eV off for Schottky and Frenkel pairs, nearly all in halides, and a like calculation of neutral oxygen vacancies was 0.8 eV off."}, "notes": ["Charges from +1 to −1 were calculated, in a supercell of 56 atoms whose images lie 9.9 Å apart. There, at one mean-value k-point, away from Γ, VASP relaxed twelve defect structures with PBEsol, and then, with r²SCAN+rVV10, the best at each charge that the defect held. A relaxation stops, often at its first step in the second functional, once it is predicted to gain under 4 meV more in the first or 8 meV in the second, and that gain is counted. One that runs out of steps may have up to 50 meV left. The size correction (after Kumagai and Oba) uses a static permittivity of 17 to 30 by axis.", "N₂ is taken as no richer than at 1000 K and 1 bar, and all else is at 0 K.", "Only the nearest neighbours are listed, so longer bonds may be left out.", "The remaining notes are on the crystal's structure and ground state.", "With spin–orbit coupling a gap in r²SCAN+rVV10 is usually too narrow, so it needn't be nearer the real one than the gap without."], "caution": "Some of these results are doubtful; see the notes after them.", "values": {"host_band_gap_eV": 1.41, "stable_charges": [0, -1], "further_charges_may_be_stable": true, "transition_levels": [{"charges": "0/-1", "above_valence_band_eV": 0.56, "below_conduction_band_eV": 0.84, "kind": "hole localised at the defect"}], "formation_energy_with_fermi_level_at_valence_band_top_eV": {"0": 3.61, "-1": 4.17}, "formation_energy_with_fermi_level_in_mid_gap_eV": 3.47, "growth_for_these_energies": {"favours_the_defect": "most", "chemical_potentials_from_elements_at_0_K_eV": {"N": -1.03, "Se": -1.05}, "in_equilibrium_with": ["N₂ gas at 1000 K and 1 bar", "solid BaSe from the Materials Project", "solid Ba₄HfS₆ (structure by analogy)", "solid Hf₂N₂S (structure by analogy)"]}, "unpaired_electrons": {"0": 1, "-1": 0}, "capture_of_a_carrier": {"charge_before": 0, "captures": "electron", "zero_phonon_line_eV": 0.84, "relaxation_energy_eV": 0.42, "mean_phonon_energy_meV": 22, "huang_rhys_factor": 18.9, "classical_barrier_to_nonradiative_capture_eV": 0.1, "emission_peak_if_radiative_eV": 0.42, "emission_width_at_300_K_eV": 0.36}}, "structure": {"cell": {"a": 4.939, "c": 16.352}, "sites": [["Ba", "4e", 0, 0, 0.3611], ["Hf", "2a", 0, 0, 0], ["Se", "4e", 0, 0, 0.1644], ["S", "4c", 0, 0.5, 0]], "relaxed_in": "r²SCAN+rVV10", "starting_structure": "a calculated one from the Alexandria database"}, "ground_state": {"method": "r²SCAN+rVV10", "program": "our DFT code", "energy_above_hull_meV_per_atom": 0, "magnetic_order": "none"}, "notes_on_the_results": {"notes": ["Aligned by the mean electrostatic potential, HSE06's valence-band top lies 0.30 eV below r²SCAN+rVV10's, and its conduction-band bottom 0.12 eV above r²SCAN+rVV10's, whose gap is 0.99 eV with the supercell's settings. These values leave out spin–orbit coupling, which narrows the ground state's gap by 0.11 eV. Unless it is said below, a deep level stays put while those edges move, so its depth changes by that edge's shift.", "At the level (0/−1) the hole is localised on a single Se (one with 5 Ba and 1 Hf neighbours). Its energy is taken from the orbital that it empties, in the distorted cell with that orbital filled, since r²SCAN would spread it out, and moves with the valence-band top from r²SCAN to HSE06. It isn't known whether the defect can turn positive, since no starting structure put a second hole into the first one's distortion.", "At a charge of −1, it has 1 Hf at 1.90 Å and 3 Ba at 2.76 to 3.24 Å, where Se had 1 Hf at 2.69 Å and 5 Ba at 3.22 to 3.52 Å (of which 2 Ba are now 3.88 to 3.92 Å away), and lies 0.4 Å off the site, and one Hf atom has moved 0.7 Å towards the defect's site. At a charge of 0 the defect has the localised hole. 60% of its orbital is on one Se, with 8% on one S nearby. The Se's 5 bonds to Ba, of 3.15 to 3.42 Å, lengthen by between 0.08 and 0.13 Å, and its bond to Hf, of 3.49 Å, shortens by 0.01 Å. Farther out, one N at 5.37 Å moves most, by 0.47 Å.", "At a charge of 0 the defect can capture an electron from the conduction-band bottom, which frees 0.84 eV. The atoms then move, by 6.4 amu^½ Å in mass-weighted distance, and give 0.42 eV to phonons, so the emission peaks at 0.42 eV. Of that relaxation, 0.18 eV is the correction for the cell's size, mostly for the ions' polarisation beyond it. The motion and its forces are only those within the cell. By the forces that set off that motion, the phonons' mean energy is 22 meV, and so the Huang–Rhys factor is 19. That makes the band 0.23 eV wide at half its height in the cold, and 0.36 eV at 300 K. The two states' parabolas cross 0.10 eV up, which is the classical barrier to capture without light. Any error in HSE06's gap passes into these energies. Stiff modes rule the phonons' mean energy, so the Huang–Rhys factor is a lower bound. In our tests in GaN, this method's emission peaks were 0.15 to 0.9 eV too low.", "These further numbers aren't settled. A state at a charge of +1 isn't counted, since this method can't put a further, loosely held hole on the same footing as the trapped first one. If it is counted, then by r²SCAN+rVV10's own states, at +1, 0 and −1, without the trapped one, (+1/0) lies 0.28 eV above the valence-band top.", "Whether the perfect crystal traps a hole as deeply isn't known.", "The remaining notes are on the crystal's structure and ground state.", "At its size, the gap in r²SCAN+rVV10 is typically 20 to 40% too narrow, by our tests, and can be under half the real one."]}, "run_times": {"this_property": ["Our DFT code, r²SCAN single point, 2 runs (7 atoms): 9 s (75 k-points) and 11 s (243 k-points) on 4 vCPUs (AMD EPYC).", "Our DFT code, r²SCAN single point with band energies, 2 runs (7 atoms, 147 k-points): 10 s (bands at 7 k-points) and 16 s (bands at 65 k-points) on 4 vCPUs (AMD EPYC).", "Our DFT code, HSE06 single point with band energies (7 atoms, 72 k-points, bands at 1 k-point): 33 s on 16 vCPUs (AMD EPYC).", "Our DFT code, r²SCAN single point with band energies (7 atoms, 147 k-points, bands at 4 k-points): 15 s on 4 vCPUs (Intel Xeon).", "Our DFT code, r²SCAN DFPT Γ-point phonons, permittivity and Born charges with their ground state (7 atoms, 147 k-points, further k-points of its own for the field's response): 24 s on 16 vCPUs (AMD EPYC).", "pydefect, finite-size charge corrections, 24 runs: 2 to 4 s each on 4 vCPUs, summing to 61 s.", "Its runs, timed or not, include those on the perfect crystal, and any on an element, but not those behind its hull of competing phases."]}}